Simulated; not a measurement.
{"formula": "RbLa3F10", "space_group": "Fm-3m", "property": "spin–orbit splittings at the band edges", "method": {"name": "r²SCAN with spin–orbit coupling", "program": "dft", "known_error": "In our tests on 11 semiconductors with no atom heavier than tellurium, r²SCAN's split-off energies were typically 5% under the measured ones (in Carrier and Wei, arXiv:cond-mat/0403409), while its gaps are usually too narrow, and its spin splittings have had only one test against measurement (Sakano et al., arXiv:1205.3005)."}, "notes": ["The bands, and so the gap, were made self-consistent with spin–orbit coupling, with no atom moved.", "The crystal has an inversion, which with time reversal keeps every level twofold, so no band's spins are split.", "The remaining notes are on the crystal's structure and ground state.", "The gap of a halide in r²SCAN is typically 25 to 35% too narrow, by our tests."], "values": {"r²SCAN_gap_without_the_coupling_eV": 7.11, "r²SCAN_gap_with_the_coupling_eV": 7.1, "valence_top_at": "X", "conduction_bottom_at": "Γ", "valence_spin_splitting_meV": 0, "valence_spin_splitting_coefficient_α_eV_Å": 0, "conduction_spin_splitting_meV": 0, "conduction_spin_splitting_coefficient_α_eV_Å": 0}, "structure": {"cell": {"a": 12.339}, "sites": [["Rb", "8c", 0.25, 0.25, 0.25], ["La", "24e", 0.2602, 0, 0], ["F", "32f", 0.3884, 0.3884, 0.3884], ["F", "48h", 0, 0.1658, 0.1658]], "relaxed_in": "r²SCAN", "starting_structure": "a calculated one from the Alexandria database"}, "ground_state": {"method": "r²SCAN", "program": "dft", "energy_above_hull_meV_per_atom": 30, "magnetic_order": "none"}, "notes_on_the_results": {"notes": ["Without the coupling, neither edge is a threefold level that lies clear of the other bands, so no split-off energy is given."]}, "run_times": {"this_property": ["r²SCAN+SOC single point with band energies (28 atoms, 3×3×3 k-mesh, with a search for the band edges over many further k-points): 20 s on 16 vCPUs (Intel Xeon)."]}}